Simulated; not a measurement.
{"formula": "LaNi2Bi2", "space_group": "P4/nmm", "property": "plasma frequency and Fermi velocity", "method": {"name": "r²SCAN", "program": "The DFT code and BoltzTraP2 26.3.1", "known_error": "In our tests on 28 metals, its plasma frequencies missed the measured ones by 13% in the median and were mostly too high, most of all in the magnets Fe and FeSn, at 1.7 and 2.6 times the measured."}, "notes": ["BoltzTraP2 interpolated the bands from 600 irreducible k-points. The sums over the Fermi surface are at 300 K, without spin–orbit coupling. The plasma frequency is Drude's, unscreened. All electrons are taken to have one mean free path λ, which isn't calculated. Correlations that make electrons heavier are left out."], "structure": {"origin_choice": 2, "cell": {"a": 4.662, "c": 10.135}, "sites": [["La", "2c", 0.25, 0.25, 0.232], ["Ni", "2a", 0.75, 0.25, 0], ["Ni", "2c", 0.25, 0.25, 0.6219], ["Bi", "2b", 0.75, 0.25, 0.5], ["Bi", "2c", 0.25, 0.25, 0.8752]], "relaxed_in": "r²SCAN", "starting_structure": "a calculated one from the Alexandria database"}, "values": {"plasma_frequency_eV": 3.53, "rms_fermi_velocity_1e5_m_per_s": 4.94, "resistivity_times_mean_free_path_1e-16_ohm_m2": 20.7, "lowest_plasma_frequency_eV": 2.87, "highest_plasma_frequency_eV": 3.82, "resistivity_times_mean_free_path_along_best_axis_1e-16_ohm_m2": 17.6, "resistivity_times_mean_free_path_along_worst_axis_1e-16_ohm_m2": 32.1}, "ground_state": {"method": "r²SCAN", "program": "dft", "energy_above_hull_meV_per_atom": 92, "magnetic_order": "none"}, "notes_on_the_results": {"notes": ["The plasma frequency is 3.82 eV in the ab plane and 2.87 along c, with a root mean square of 3.53. On their own k-mesh, these sums have 0.43 states per eV and atom at the Fermi level.", "The resistivity times λ is 17.6 × 10⁻¹⁶ Ω m² in the ab plane and 32.1 along c, with a harmonic mean of 20.7."]}, "run_times": {"this_property": ["r²SCAN single point with band energies (10 atoms, 196 k-points, bands at 50 k-points): 19 s on 4 vCPUs (AMD EPYC).", "r²SCAN single point with band energies, 6 runs (10 atoms, 196 k-points): from 11 s (bands at 105 k-points) to 25 s (bands at 600 k-points) on 16 vCPUs (AMD EPYC), summing to 2.0 min.", "BoltzTraP2, band interpolation and Boltzmann transport, 4 runs (10 atoms, 7 bands): from 3 s (50 irreducible k-points) to 7 s (600 irreducible k-points) on 4 vCPUs (Intel Xeon), summing to 19 s.", "Together these used 35 vCPU-minutes."]}}